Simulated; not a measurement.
{"reaction": "[Ga(H₂PO₄)₂(H₂O)₄]⁺ + H₂PO₄⁻ ⇌ [Ga(H₂PO₄)₃(H₂O)₃] + H₂O", "what": "Binding of H₂PO₄⁻, to give Ga(III) with 3 × phosphate, at a net charge of 0", "ligand": {"name": "phosphate", "as_a_neutral_molecule": "H₃PO₄", "SMILES_without_its_movable_protons,_and_with_its_donors_numbered": "[O-:1]P([O-:2])([O-:3])=[O:4]"}, "about": "An equilibrium in water at 25 °C and infinite dilution, of the sort that decides what wet etches, cleans and polishes dissolve and keep in solution. A complex here has one central atom, and is given in its lowest form found, with whatever number of bound waters that has. Ions and ligands are crossed to fill series, so many of these species would really precipitate, polymerise or react further, or form too slowly to be seen, and none of that is considered.", "series": ["Binding of H₂PO₄⁻, to give M(III) with 3 × phosphate, at a net charge of 0", "Binding of L, with a charge of −1, to give Ga(III) with 3 × L, at a net charge of 0", "Binding of H₂PO₄⁻, to give Ga(III) with n × phosphate, at a net charge of +3 − n"], "method": {"solvent": "There are two models of the water, both inside a continuum. The fuller one gives each solute 12 explicit outer waters, beyond any that are bound to its centre. The other has no outer waters. The continuum has no hydrogen bonds, and hydrates small or highly charged ions too weakly, so without outer waters a reaction that neutralises charge is often too favourable by many powers of ten.", "structures": "The learned potential OrbMol-v2, with a cheap continuum and corrections from DFT, searched the number of bound waters, the donors, the protons' places, the shape and the conformation. The lowest forms were then relaxed in B3LYP-D4 by PySCF, in C-PCM water with SMD's radii, with def2-SVP on H to F, def2-TZVP on heavier atoms (less the main groups' f functions), and diffuse functions on N, chalcogens and halogens. They were ranked by their free energy in ωB97M-V, the main method, less 8 kJ/mol for each bound water, which is our estimate of its gain from outer waters. The lowest was given outer waters, as were any close second and any likely form with one or two more bound waters, which may last only among outer ones. The lowest of those was then taken, by that method and the potential's vibrations, or by DFT's own where those were in doubt. It's used in every method. The model with no outer waters uses the form from which that cluster was begun, which needn't be its own lowest. Except under its clusters, a species is described below as it is with no outer waters.", "outer_waters": "The learned potential searched about 250 arrangements of the outer waters on that form, and B3LYP-D4 relaxed the whole of the likeliest cluster in which the solute keeps its protons and ligands. Its vibrations are from one-sided differences of DFT's forces, less the potential's estimate of their anharmonic error. A solute X has the chemical potential of X(H₂O)₁₂, less that of (H₂O)₁₂ at a twelfth of the liquid's concentration. One minimum so stands for the liquid's many arrangements. Bound waters may come off as it relaxes, which leaves more than 12 outer ones, and those further ones are subtracted at water's own chemical potential. The solute's conformation isn't searched again among the waters, so it may keep an inner hydrogen bond that they would really open. A free ligand, or an ion with only water's ligands, usually has the mean of two or three independent searches. Any CCSD(T) value with outer waters is ωB97M-V's, plus what CCSD(T) changes in the reaction without them, in which each proton is for this counted as H₃O⁺ less H₂O. There is none if a species has another form among the waters.", "free_energies": "All methods share the terms for nuclear motion: a rigid rotor with B3LYP-D4's unscaled harmonic vibrations, from differences of its forces, with Grimme's free-rotor entropy for modes under about 100 cm⁻¹. Small imaginary wavenumbers, which waters' nearly free turns often give, count as real. The terms include the spin's multiplicity and the symmetry number, which for a complex and its clusters is that of its donors on the nearest ideal polyhedron, halved if it's chiral and its ligand isn't. A linear complex has the whole molecule's, if that is larger. Other forms, conformers and orbital degeneracy aren't counted. Solutes are at 1 mol/L, and water is the pure liquid.", "energies": "Final energies are single points by PySCF, in the def2-TZVPD basis with density fitting, in SMD's continuum of water at 25 °C, with SMD18's radii for Br and I and at least 2 Å for each metal. Elements past Kr have def2's scalar-relativistic core potentials, and there is no other relativity, no spin–orbit coupling and no counterpoise correction. The second continuum is C-PCM, with 1.2 times the van der Waals radii (1.32 Å for H, and at least 2.4 Å for metals) and no surface tensions. The values in a vacuum are on the same structures. There most ions with two or more negative charges don't bind their last electrons, which only the basis holds in.", "water": "With outer waters, a water molecule's chemical potential is the step from (H₂O)₁₂ to (H₂O)₁₃, by the means of about 16 searches of each. Without them, it's that of one molecule in the continuum, at 55.34 mol/L.", "properties": "Charges, spins and Wiberg's bond orders are of ωB97M-V's orbitals in SMD, in intrinsic atomic orbitals that are built on the free atoms' Hartree–Fock orbitals. The frontier levels are that calculation's too, where the lowest empty one is often a diffuse state, and the dipole is about the centre of mass.", "tests": "Of 464 species that were searched again with twice the starts, 13 came out over 14 kJ/mol lower with outer waters, which is 2.5 powers of ten in a constant, and 13 as much higher. The largest fall was 25 kJ/mol. Of 925 searches of outer waters on ions that had several, 1 ended over 25 kJ/mol above their middle one, or the lower of two. Such a stray is left out, but wouldn't be noticed in a complex with a ligand, which nearly always has only one. In 189 reactions with no outer waters, ωB97M-V/def2-QZVPPD was 2.9 kJ/mol from the main method on average (4.2% of their free energies' mean size). In 189 reactions with no outer waters, ωB97M-V by Psi4 was 0.9 kJ/mol from the main method on average (1.3% of their free energies' mean size).", "runs": "The runs below include those on rival forms, whose warnings needn't apply to the forms that are used."}, "doubts": ["Some of these results are doubtful; see the notes after them."], "results": [{"model": "with 12 outer waters", "equation": "[Ga(H₂PO₄)₂(H₂O)₄]⁺ + H₂PO₄⁻ ⇌ [Ga(H₂PO₄)₃(H₂O)₃] + H₂O", "known_error": "Against 553 binding constants that were measured, or follow from measured constants, ωB97M-V's values with 12 outer waters were 2.5 powers of ten off on average (50% of their mean size), with a mean error of +1.8. The other methods' average misses were: PBE0-D3(BJ) 3.3, r²SCAN-D4 2.9, CCSD(T) 2.5 (on 131). Between like-charged cases that differ only in the ion or the ligand, the 2741 changes were off by 67% of their measured mean size, and 92% of the 1754 of a power of ten or more had the right sign. Within one oxidation state, the 2708 changes were off by 67% of their measured mean size, and 92% of the 1736 of a power of ten or more had the right sign. The check of ωB97M-V, whose marks were 2 powers of ten, 50% and 85%, was missed. For the 270 with a ligand that we class, like this one, as binding by one donor, the mean error was +0.3, with a standard deviation of 1.9. For the 47 with this case's charges, the mean error was +0.0, with a standard deviation of 2.1. For the 7 with this ion, the mean error was +3.3, with a standard deviation of 3.2. For the 30 with this ligand, the mean error was −0.5, with a standard deviation of 2.0.", "scatter": "Independent searches of one solute's outer waters scatter by about 6 kJ/mol, which here is a standard deviation of about 1.5 in the value.", "log₁₀ K of binding": {"ωB97M-V": 0.8, "PBE0-D3(BJ)": 1.9, "r²SCAN-D4": 0.3}, "agreement": "The 3 methods agree in sign, and span 1.6. They share the structures and the model of the water, whose errors aren't in that spread."}, {"model": "with no outer waters", "equation": "[Ga(H₂PO₄)₂(H₂O)₄]⁺ + H₂PO₄⁻ ⇌ [Ga(H₂PO₄)₃(H₂O)₃] + H₂O", "known_error": "Against 553 binding constants that were measured, or follow from measured constants, ωB97M-V's values with no outer waters were 9.3 powers of ten off on average (185% of their mean size), with a mean error of +9.3. The other methods' average misses were: PBE0-D3(BJ) 10.0, r²SCAN-D4 10.1, LC-ωPBE-D3(BJ) 10.4, CCSD(T) 9.1 (on 188). Between like-charged cases that differ only in the ion or the ligand, the 2741 changes were off by 121% of their measured mean size, and 93% of the 1754 of a power of ten or more had the right sign. Within one oxidation state, the 2708 changes were off by 120% of their measured mean size, and 93% of the 1736 of a power of ten or more had the right sign. The check of ωB97M-V, whose marks were 2 powers of ten, 50% and 85%, was missed. For the 270 with a ligand that we class, like this one, as binding by one donor, the mean error was +6.9, with a standard deviation of 5.1. For the 47 with this case's charges, the mean error was +7.4, with a standard deviation of 4.2. For the 7 with this ion, the mean error was +16.2, with a standard deviation of 8.6. For the 30 with this ligand, the mean error was +6.5, with a standard deviation of 3.8.", "log₁₀ K of binding": {"ωB97M-V": 9.0, "PBE0-D3(BJ)": 10.1, "r²SCAN-D4": 9.8, "LC-ωPBE-D3(BJ)": 9.7}, "agreement": "The 4 methods agree in sign, and span 1.1, or 12% of ωB97M-V's value. They share the structures and the model of the water, whose errors aren't in that spread.", "in_another_continuum": {"ωB97M-V in C-PCM": 14.0}}], "free_energy's_parts_kJ_per_mol": {"ωB97M-V energy in a vacuum": -517.4, "ωB97M-V SMD solvation": 443.2, "B3LYP-D4 nuclear motion, with spin and symmetry": 22.6, "total with no outer waters": -51.6, "ωB97M-V change to the model with outer waters": 47.1, "total with 12 outer waters": -4.5}, "species": [{"species": "[Ga(H₂PO₄)₂(H₂O)₄]⁺", "spin": "singlet", "coordination_number": 6, "shape": "octahedral", "opposite_each_other": ["H₂O and H₂O", "H₂O and phosphoryl O of H₂PO₄", "H₂O and phosphoryl O of H₂PO₄"], "bonds_to_the_centre": [{"donor": "phosphoryl O of H₂PO₄", "B3LYP-D4_lengths_Å": [1.94, 1.941], "ωB97M-V_bond_orders": [0.49, 0.48]}, {"donor": "H₂O", "B3LYP-D4_lengths_Å": [2.016, 2.019, 2.025, 2.044], "ωB97M-V_bond_orders": [0.38, 0.39, 0.38, 0.37]}], "ωB97M-V_charges_e": {"Ga": 1.34, "H₂PO₄, on average": -0.59, "H₂O, on average": 0.21}, "the_ligands'_movable_protons_are_on": {"phosphoryl O": 4}, "most_positive_proton": {"on": "O", "ωB97M-V_charge_e": 0.453, "B3LYP-D4_bond_length_Å": 0.974}, "ωB97M-V_levels_eV": {"highest filled": -11.107, "lowest empty": 0.317}, "ωB97M-V_dipole_D": 22.71, "ωB97M-V_SMD_solvation_energy_kJ_per_mol": -448.8, "B3LYP-D4_zero_point_energy_kJ_per_mol": 474.0, "symmetry_number": 2, "searched": {"relaxations by the learned potential": 924, "constitutions ranked by DFT": 68, "forms that DFT began to relax": 7}, "other_forms": [{"form": "[Ga(H₂PO₄)(H₃PO₄)(OH)(H₂O)₃]⁺", "spin": "singlet", "shape": "octahedral", "donors": {"phosphoryl O of H₂PO₄": 1, "phosphoryl O of H₃PO₄": 1, "OH": 1, "H₂O": 3}, "the_ligands'_movable_protons_are_on": {"phosphoryl O": 5}, "free_energy_above_it_with_no_outer_waters_kJ_per_mol": {"ωB97M-V": 9.8, "PBE0-D3(BJ)": 2.7, "r²SCAN-D4": 3.1, "LC-ωPBE-D3(BJ)": 6.7}}], "its_clusters_with_outer_waters": [{"hydrogen_bonds_given_to_the_outer_waters": 9, "hydrogen_bonds_taken_from_them": 6, "ωB97M-V_charge_on_them_e": 0.55, "B3LYP-D4_bonds_to_the_centre_Å": {"phosphoryl O of H₂PO₄": [1.94, 1.952], "H₂O": [1.991, 2.018, 2.026, 2.082]}, "ωB97M-V_chemical_potential_less_that_with_no_outer_waters_kJ_per_mol": -59.6}]}, {"species": "H₂PO₄⁻", "spin": "singlet", "the_ligands'_movable_protons_are_on": {"phosphoryl O": 2}, "most_positive_proton": {"on": "O", "ωB97M-V_charge_e": 0.425, "B3LYP-D4_bond_length_Å": 0.972}, "ωB97M-V_most_negative_donor's_charge_e": -1.15, "ωB97M-V_levels_eV": {"highest filled": -10.237, "lowest empty": 0.925}, "ωB97M-V_dipole_D": 7.3, "ωB97M-V_SMD_solvation_energy_kJ_per_mol": -314.3, "B3LYP-D4_zero_point_energy_kJ_per_mol": 95.9, "symmetry_number": 1, "searched": {"relaxations by the learned potential": 176, "constitutions ranked by DFT": 1, "forms that DFT began to relax": 2}, "its_clusters_with_outer_waters": [{"hydrogen_bonds_given_to_the_outer_waters": 2, "hydrogen_bonds_taken_from_them": 7, "ωB97M-V_charge_on_them_e": -0.21, "ωB97M-V_chemical_potential_less_that_with_no_outer_waters_kJ_per_mol": -25.5}, {"hydrogen_bonds_given_to_the_outer_waters": 2, "hydrogen_bonds_taken_from_them": 8, "ωB97M-V_charge_on_them_e": -0.24, "ωB97M-V_chemical_potential_less_that_with_no_outer_waters_kJ_per_mol": -30.9}, {"hydrogen_bonds_given_to_the_outer_waters": 2, "hydrogen_bonds_taken_from_them": 6, "ωB97M-V_charge_on_them_e": -0.21, "ωB97M-V_chemical_potential_less_that_with_no_outer_waters_kJ_per_mol": -27.9}]}, {"species": "[Ga(H₂PO₄)₃(H₂O)₃]", "spin": "singlet", "coordination_number": 6, "shape": "octahedral", "opposite_each_other": ["H₂O and phosphoryl O of H₂PO₄", "H₂O and phosphoryl O of H₂PO₄", "H₂O and phosphoryl O of H₂PO₄"], "bonds_to_the_centre": [{"donor": "phosphoryl O of H₂PO₄", "B3LYP-D4_lengths_Å": [1.929, 1.93, 1.945], "ωB97M-V_bond_orders": [0.49, 0.48, 0.47]}, {"donor": "H₂O", "B3LYP-D4_lengths_Å": [2.027, 2.07, 2.07], "ωB97M-V_bond_orders": [0.38, 0.35, 0.34]}], "ωB97M-V_charges_e": {"Ga": 1.3, "H₂PO₄, on average": -0.61, "H₂O, on average": 0.18}, "the_ligands'_movable_protons_are_on": {"phosphoryl O": 6}, "most_positive_proton": {"on": "O", "ωB97M-V_charge_e": 0.447, "B3LYP-D4_bond_length_Å": 0.973}, "ωB97M-V_levels_eV": {"highest filled": -10.869, "lowest empty": 0.428}, "ωB97M-V_dipole_D": 26.95, "ωB97M-V_SMD_solvation_energy_kJ_per_mol": -289.2, "B3LYP-D4_zero_point_energy_kJ_per_mol": 507.8, "symmetry_number": 3, "searched": {"relaxations by the learned potential": 396, "constitutions ranked by DFT": 32, "forms that DFT began to relax": 9}, "B3LYP-D4_harmonic_wavenumbers_cm⁻¹": "138i 41 47 49 62 84 93 122 134 140 151 156 173 181 186 204 207 218 226 234 237 247 262 278 290 311 320 332 349 364 375 385 400 408 415 423 436 469 470 471 477 507 514 522 535 543 555 660 671 712 826 839 846 853 861 867 897 916 925 997 1006 1023 1025 1026 1045 1053 1087 1132 1159 1199 1244 1271 1575 1596 1609 2769 2909 2958 3532 3728 3739 3748 3749 3757 3774 3776 3803", "B3LYP-D4_atoms_Å": "Ga 0.000 0.000 0.000; O -1.559 -0.075 4.084; P -0.368 -0.509 3.121; O -0.856 -0.452 1.669; O 0.871 0.305 3.355; O -0.231 -2.014 3.551; O 1.398 -4.148 -0.622; P 0.503 -3.144 0.239; O 0.713 -1.756 -0.365; O 0.900 -3.346 1.664; O -1.002 -3.569 0.048; O -2.168 -2.528 -2.023; P -2.049 -1.054 -2.196; O -1.660 -0.221 -0.988; O -3.442 -0.529 -2.747; O -0.945 -0.660 -3.292; O 0.977 0.568 -1.734; O -0.601 1.967 0.236; O 1.692 0.636 0.917; H -1.717 0.884 4.115; H 1.554 0.566 1.916; H 0.213 -2.586 2.832; H 1.261 -4.089 -1.584; H -1.463 -3.188 -0.770; H -3.495 0.431 -2.899; H -0.911 -1.223 -4.085; H 0.497 0.211 -2.514; H 1.029 1.530 -1.865; H -1.206 2.285 -0.456; H 0.109 2.627 0.306; H 2.466 0.092 0.698", "its_clusters_with_outer_waters": [{"hydrogen_bonds_given_to_the_outer_waters": 7, "hydrogen_bonds_taken_from_them": 7, "ωB97M-V_charge_on_them_e": 0.44, "B3LYP-D4_bonds_to_the_centre_Å": {"phosphoryl O of H₂PO₄": [1.926, 1.929, 1.934], "H₂O": [2.024, 2.045, 2.091]}, "ωB97M-V_chemical_potential_less_that_with_no_outer_waters_kJ_per_mol": -49.6}], "the_first_cluster's_B3LYP-D4_atoms_Å": "Ga 0.000 0.000 0.000; O -1.633 0.237 4.073; P -0.593 -0.423 3.103; O -0.989 -0.092 1.660; O 0.830 0.014 3.402; O -0.813 -1.945 3.417; O 0.676 -4.249 -0.679; P -0.150 -3.251 0.230; O 0.445 -1.874 -0.029; O -0.111 -3.711 1.661; O -1.654 -3.316 -0.234; O -2.172 -2.205 -2.508; P -2.006 -0.719 -2.423; O -1.604 -0.171 -1.058; O -3.342 0.000 -2.833; O -0.890 -0.227 -3.457; O 1.189 0.119 -1.716; O -0.305 2.014 -0.178; O 1.735 0.434 0.949; H -1.786 1.241 3.900; H 1.546 0.355 1.927; H -0.505 -2.624 2.723; H 1.139 -3.762 -1.433; H -1.856 -2.919 -1.146; H -3.441 0.952 -2.475; H -0.435 -0.964 -4.006; H 0.607 0.159 -2.509; H 1.776 0.892 -1.757; H -0.438 2.282 -1.129; H 0.432 2.581 0.179; H 2.488 -0.202 0.775; O 4.251 -3.094 -1.216; H 4.105 -2.488 -0.452; H 5.085 -2.801 -1.614; O -1.906 2.735 3.576; H -0.937 2.935 3.518; H -2.241 2.791 2.651; O -0.819 2.666 -2.736; H -0.353 3.390 -3.182; H -0.710 1.882 -3.305; O 2.964 -1.723 3.406; H 2.183 -1.122 3.491; H 3.551 -1.501 4.143; O 1.803 3.214 0.938; H 2.243 2.343 0.889; H 2.391 3.849 0.501; O -2.743 2.844 0.871; H -2.758 3.805 0.740; H -1.860 2.562 0.537; O 3.777 -1.267 0.844; H 4.591 -0.741 0.875; H 3.597 -1.517 1.788; O -3.479 2.439 -1.958; H -3.418 2.479 -0.981; H -2.583 2.709 -2.261; O 1.889 -2.731 -2.476; H 2.826 -2.871 -2.178; H 1.643 -1.880 -2.065; O 0.834 2.861 3.570; H 0.923 1.883 3.580; H 1.198 3.123 2.700; O 0.429 -2.035 -4.726; H 1.022 -2.402 -4.028; H -0.114 -2.781 -5.023; O 2.282 -4.401 2.879; H 1.433 -4.239 2.413; H 2.569 -3.499 3.132"}], "notes_on_the_results": {"doubts": ["[Ga(H₂PO₄)₃(H₂O)₃]: It has an imaginary wavenumber of 138i cm⁻¹, which was counted as real, so it may not be a minimum."]}, "run_times": ["a search by a learned potential (OrbMol-v2, with a cheap continuum), with single points by B3LYP-D4 in C-PCM water in PySCF (27 atoms): 540 s on 16 vCPUs (AMD EPYC).", "relaxation of the likeliest forms by B3LYP-D4 in C-PCM water, in PySCF, 4 runs (27 to 31 atoms): 176 to 2,437 s each on 16 vCPUs (AMD EPYC, Intel Xeon).", "a search by a learned potential (OrbMol-v2, with a cheap continuum), with single points and forces by B3LYP-D4 in C-PCM water in PySCF, 3 runs (27 to 31 atoms): 782 to 1,676 s each on 16 vCPUs (AMD EPYC).", "a search by a learned potential (OrbMol-v2, with a cheap continuum), with single points by B3LYP-D4 in C-PCM water in PySCF, 2 runs (3 to 7 atoms): 18 to 44 s each on 8 vCPUs (AMD EPYC).", "relaxation of the likeliest forms by B3LYP-D4 in C-PCM water, in PySCF, 2 runs (3 to 7 atoms): 17 to 50 s each on 4 vCPUs (AMD EPYC).", "vibrations by B3LYP-D4 in C-PCM water, in PySCF, 2 runs (3 to 7 atoms): 5 to 67 s each on 4 vCPUs (AMD EPYC).", "def2-TZVPD single points in PySCF, in four functionals in SMD water, and in ωB97M-V also in C-PCM and a vacuum, 3 runs (3 to 7 atoms): 11 to 94 s each on 4 vCPUs (AMD EPYC).", "def2-TZVPD single points in PySCF, in four functionals in SMD water, and in ωB97M-V also in C-PCM and a vacuum, 4 runs (27 atoms): 899 to 1,167 s each on 8 vCPUs (AMD EPYC).", "vibrations by B3LYP-D4 in C-PCM water, in PySCF, 2 runs (27 atoms): 1,617 to 1,935 s each on 16 vCPUs (Intel Xeon).", "a search of outer waters by a learned potential (OrbMol-v2, with a cheap continuum), 6 runs (43 to 67 atoms): 651 to 1,916 s each on 32 vCPUs (AMD EPYC).", "relaxation with outer waters by B3LYP-D4 in C-PCM water, in PySCF, 3 runs (63 to 67 atoms): 1,359 to 2,700 s each on 32 vCPUs (AMD EPYC, Intel Xeon).", "def2-TZVPD single points in PySCF, in three functionals in SMD water, 2 runs (63 atoms): 1,384 to 1,841 s each on 32 vCPUs (AMD EPYC, Intel Xeon).", "vibrations with outer waters by B3LYP-D4 in C-PCM water, in PySCF, 13 runs (43 to 67 atoms): 1,238 to 4,429 s each on 32 vCPUs (AMD EPYC, Intel Xeon).", "relaxation with outer waters by B3LYP-D4 in C-PCM water, in PySCF, 3 runs (43 atoms): 320 to 361 s each on 16 vCPUs (AMD EPYC, Intel Xeon).", "def2-TZVPD single points in PySCF, in three functionals in SMD water, 3 runs (43 atoms): 411 to 801 s each on 16 vCPUs (AMD EPYC).", "def2-TZVPD single points in PySCF, in four functionals in SMD water, and in ωB97M-V also in C-PCM and a vacuum, 2 runs (31 atoms): 780 to 1,167 s each on 16 vCPUs (AMD EPYC, Intel Xeon).", "vibrations by B3LYP-D4 in C-PCM water, in PySCF (31 atoms): 1,624 s on 32 vCPUs (AMD EPYC).", "def2-TZVPD single points in PySCF, in three functionals in SMD water (67 atoms): 1,097 s on 60 vCPUs (AMD EPYC)."]}